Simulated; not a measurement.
{"step": "Al(CH3)2Cl2* → Al(CH3)2Cl* + Cl*", "face": "Al₃Ta(110)", "about": "Part of a network of reactions for the thermal atomic layer deposition of Al3Ta on itself. The slab was cut from the crystal at rev-vdW-DF2's lattice (a = 3.846, c = 8.550 Å), and is 8.1 Å thick, with its lowest 57% of atoms held and Al outermost. In rev-vdW-DF2 it had the lowest surface energy of 23 endings of 9 low-index faces that aren't polar, each in its smallest cell, at chemical potentials midway between those of the film's equilibria with its two neighbouring solids. In rev-vdW-DF2's tests of this slab with Cl, CO and an adatom, a finer k-mesh than the energies' moved an energy of adsorption by up to 0.01 eV (0.7%), a wider cell (where the site was the same) by 0.01 eV (0.6%), and more held layers by 0.04 eV (2.3%), where the percentages are of those energies' mean size.", "method": "Plane-wave PAW DFT in our DFT code. rev-vdW-DF2 made the structures and vibrations, from starts that learned potentials proposed, and r²SCAN+rVV10, optB88-vdW and RPBE are single points on those structures. optB88-vdW is close kin to rev-vdW-DF2, so their agreement shows little, and RPBE has no dispersion, so it binds large fragments too weakly. A star marks what is adsorbed. Each fragment is alone in its cell on a clean face, where a film that grows is crowded and rough. Energies are electronic, with no zero-point energy unless they say so. The slab is Al66Ta18, with its lowest 48 atoms held, in a cell of 1.40 nm² by 27.5 Å, with a dipole correction. Its k-mesh is 2×2 shifted for structures and 3×3 for energies, which are extrapolated from a Gaussian smearing of 0.2 eV. Each energy had a search for lower electronic states. rev-vdW-DF2's also tested for a magnet, and the other methods have spin only where it found one. Wavenumbers are with the slab held still, so by the reduced mass the stretch of a bond to one of its atoms is too low, by up to about half where that atom is much the lighter. Reactants and products are each at their lowest found, and apart, from runs that aren't among those timed here. For a metal complex that any cycle doses, a whole silane, H2, O2, O3 and N2O, that is only among the forms in which it lands from the gas. Atoms count as bonded within 1.22 times the sum of their covalent radii plus 0.1 Å, and hollows of different stacking aren't told apart.", "search": "The learned potential PET-MAD began 18 scans and 40 guesses with the bonds half made, and refined the lowest, which it also tried at 24 other places. Another learned potential climbed from 32 copies of the lowest tops. DFT tried 3 of the lowest paths, and a lower one may exist. Moves between sites and conformers are taken to be faster than the step. One calculator jumped between all these structures, which is the likely cause of any warning on its trajectory's energy.", "known_errors": ["Against 15 barriers of small molecules on Ru, Rh, Ir and NiAl, derived from measurements (three are those of functionals that match molecular beams, one of them RPBE), the mean absolute error was 0.41 eV (46% of the mean size) in rev-vdW-DF2, 0.50 (55%) in r²SCAN+rVV10, 0.35 (39%) in optB88-vdW and 0.16 (18%) in RPBE. On average rev-vdW-DF2 put the 7 from the gas 0.56 eV (77%) too low, the 5 splittings on the surface 0.29 eV (31%) too low and the 3 recombinations 0.28 eV (22%) too high. In rev-vdW-DF2, 29 differences between them of over 0.2 eV (0.87 on average) were 58% off, and 86% had the right sign. So rev-vdW-DF2 missed our pass mark (0.2 eV and 25%, with differences under 50% off and 85% right in sign). RPBE met it. Trends between faces are barely tested. No measured case had a halogen, a precursor or a large ligand, or was on Mo or a silicide.", "In all 26 whole reactions that were checked against tabulated enthalpies (of metal halides, carbonyls and RuO₄), all four methods put the way from the gaseous precursor to the film too far uphill, by a mean 1.6 to 1.9 eV a molecule (47% to 57% of the mean size). Their spread doesn't show this error, and how it's shared among the steps is unknown.", "A random 162 steps were searched again on PET-MAD alone, about three times as hard and from another seed. In rev-vdW-DF2 its top was over 0.1 eV lower (about 14% of a typical barrier) in 24, and that much higher in 11. Only 10 of the lower ones were converged saddles that lead to the products, and those were at most 0.5 eV lower.", "As a test of the program alone, VASP made r²SCAN+rVV10 single points on the same structures for 1099 steps of smaller fragments without spin. Its barriers differed from our DFT code's by a mean 0.004 eV (0.6% of their mean size), and by at most 0.03."], "outcome": "The top is a saddle that was converged on DFT's forces, with a negative curvature along its mode. DFT relaxations from its two sides gave the structures before and after it. Those could stop at 0.05 eV/Å, so either may be a shelf and no true minimum.", "top_above_the_reactants_eV": {"rev-vdW-DF2": 0.59, "r²SCAN+rVV10": 0.64, "optB88-vdW": 0.61, "RPBE": 0.73, "range": "0.14 eV, 22% of their mean size (0.05 eV without RPBE)"}, "reaction_energy_eV": {"rev-vdW-DF2": -0.22, "r²SCAN+rVV10": -0.33, "optB88-vdW": -0.07, "RPBE": -0.01, "range": "0.32 eV, 203% of their mean size (0.26 eV without RPBE)", "signs": "too near zero to tell"}, "rates": {"about": "By transition-state theory, at kT/h over the highest in free energy of the top and the two sides, with no tunnelling, diffusion or count of equivalent paths. Where two fragments meet, a constant is per site, and is to be multiplied by both coverages. The adsorbate's atoms vibrate harmonically on a rigid slab, with imaginary modes and those under 50 cm⁻¹ raised to that, which understates the entropy of what is loosely bound.", "°C": [200, 300, 400], "forward": {"rev-vdW-DF2_zero_point_change_to_the_top_eV": -0.02, "rev-vdW-DF2_prefactor_over_the_top_at_300_°C_per_s": "7.3e+12", "log10_rate_constant_per_s": {"rev-vdW-DF2": [6.8, 7.9, 8.7], "r²SCAN+rVV10": [6.3, 7.5, 8.3], "optB88-vdW": [6.6, 7.7, 8.5], "RPBE": [5.3, 6.6, 7.6], "range": [1.5, 1.3, 1.1], "range_without_RPBE": [0.5, 0.4, 0.4]}}, "backward": {"rev-vdW-DF2_zero_point_change_to_the_top_eV": -0.01, "rev-vdW-DF2_prefactor_over_the_top_at_300_°C_per_s": "4.7e+13", "log10_rate_constant_per_s": {"rev-vdW-DF2": [5.1, 6.7, 7.7], "r²SCAN+rVV10": [3.4, 5.2, 6.5], "optB88-vdW": [6.4, 7.7, 8.6], "RPBE": [5.8, 7.2, 8.2], "range": [3.0, 2.5, 2.1], "range_without_RPBE": [3.0, 2.5, 2.1]}}}, "in_rev-vdW-DF2": {"apart": {"Al(CH3)2Cl2*": "Cl to 1 Al (×2)", "Al(CH3)2Cl*": "Al to 3 Al and 1 Ta; C to 1 Al; Cl to 1 Al", "Cl*": "Cl to 2 Al"}, "along_the_path": {"before": {"eV_against_the_top_on_the_structures_mesh": -0.47, "parting_Al1–Cl10_Å": 2.79, "bonded": "Al to 4 Al and 1 Ta; Cl to 2 Al (×2)"}, "top": {"eV_against_the_top_on_the_structures_mesh": 0.0, "parting_Al1–Cl10_Å": 3.94, "bonded": "Al to 2 Al; Cl to 2 Al"}, "after": {"eV_against_the_top_on_the_structures_mesh": -0.2, "parting_Al1–Cl10_Å": 5.59, "bonded": "Al to 2 Al; Cl to 2 Al; Cl to 1 Al"}}, "at_the_top": {"bonds_to_the_slab_Å": {"Al1–Al(s)": [3.06, 3.08], "Cl10–Al(s)": [2.41, 2.42]}, "own_bonds_Å": {"Al1–C2": 1.97, "Al1–C6": 1.97, "Al1–Cl11": 2.2}, "bader_charge_e": -1.06, "bader_charges_e": {"Al1": 2.11, "C2": -0.72, "C6": -0.72, "Cl10": -0.87, "Cl11": -0.84}, "work_function_eV": {"clean": 4.01, "with_it": 4.52}, "largest_move_of_a_slab_atom_Å": 0.1, "wavenumbers_cm-1": "29i 20 57 63 65 68 87 99 103 110 163 167 177 222 383 548 572 624 658 671 707 1164 1168 1382 1387 1388 1395 2916 2918 2987 2989 3014 3014", "structure_Å": "Al1 0.00 0.00 2.63; C2 -1.74 0.79 3.09; H3 -1.69 1.11 4.15; H4 -2.56 0.06 3.01; H5 -2.00 1.68 2.50; C6 1.77 0.72 3.09; H7 2.04 1.64 2.54; H8 2.58 -0.02 2.96; H9 1.75 0.98 4.17; Cl10 0.03 3.90 2.04; Cl11 -0.05 -2.18 2.86; Al(s) 1.38 -0.77 -0.01; Al(s) -1.34 -0.77 -0.01; Al(s) -1.35 3.53 0.09; Al(s) 1.39 3.53 0.09"}}, "run_times": ["a search for a fragment's poses with the learned potential PET-MAD (95 atoms): 582 s on 16 vCPUs (AMD EPYC).", "a search for a step's saddles with the learned potential PET-MAD (95 atoms): 1,596 s on 16 vCPUs (AMD EPYC).", "rev-vdW-DF2 search for a saddle and its ends in our DFT code, with the learned potential PET-MAD choosing the steps, 2 runs (95 atoms): 1,217 to 2,224 s each on 16 vCPUs (Intel Xeon).", "rev-vdW-DF2 relaxation of a slab in our DFT code (84 atoms): 35 s on 16 vCPUs (AMD EPYC).", "rev-vdW-DF2 single point on a slab in our DFT code, with a search for lower electronic states, 3 runs (84 to 95 atoms): 17 to 232 s each on 16 vCPUs (AMD EPYC).", "r²SCAN+rVV10 single point on a slab in our DFT code, with a search for lower electronic states, 2 runs (84 to 95 atoms): 101 to 141 s each on 16 vCPUs (AMD EPYC).", "optB88-vdW single point on a slab in our DFT code, with a search for lower electronic states, 2 runs (84 to 95 atoms): 38 to 87 s each on 16 vCPUs (AMD EPYC).", "RPBE single point on a slab in our DFT code, with a search for lower electronic states, 2 runs (84 to 95 atoms): 43 to 65 s each on 16 vCPUs (AMD EPYC, Intel Xeon).", "searches for saddles and their ends with a learned potential, and not DFT (95 atoms): 19 s on one shared H100.", "rev-vdW-DF2 force constants of an adsorbate by finite differences in our DFT code, 2 runs (95 atoms): 598 to 1,565 s each on 16 vCPUs (AMD EPYC, Intel Xeon)."]}